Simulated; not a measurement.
{"material": "amorphous HoYO₃ on 4H-SiC", "family": "amorphous insulators on GaN and silicon carbide", "design": {"channel": "4H-SiC", "host": "Ho", "guest": "Y", "share": 0.5, "nitrogen": 0}, "what": "one cell of amorphous HoYO₃", "formula": "Ho20Y20O60", "method": "Quenched from the melt with the learned potential PET-MAD, which also gave the vibrations, and relaxed with its cell in r²SCAN (our DFT code). The gap with vibrations is from one snapshot, so its difference from the gap at rest is noisy. A gap is at Γ. It passes over one filled level for every 20 anions, and up to as many empty ones that are spread over fewer than ten atoms. The optical permittivity is from r²SCAN in VASP.", "check_against_measurements": {"summary": "Barriers for holes were compared with 18 photoemission values from three groups, mostly of simple oxides on GaN. A change of insulator within one group's values was 0.63 eV off, against 1.03 eV for predicting no change, but among the metal oxides alone it was hardly better than predicting no change. Barriers for electrons failed the same check (1.6 eV off, no better than no change), and oxynitrides, the interface's own dipole and the other properties are unchecked.", "properties": {"barrier for holes": {"bar": "missed, with an error in a change of 0.63 eV, where 0.5 was allowed and predicting no change gives 1.03", "least_change_taken_as_resolved": "0.65 eV"}}, "failed": {"barrier for electrons": "an error in a change of 1.63 eV, against a bar of 0.50 and 1.60 for predicting no change"}}, "known_limit": "Against 12 measured cases on GaN and SiC, ten of this method's conduction edges were within about 0.8 eV, as often high as low. MgO's was about 3 eV too low, and that of an oxide of Al and Ti 1.5 eV too high. So a change in the barrier for electrons between insulators was no better than predicting none. Where our DFT code holds a lanthanide's 4f shell in the core, it uses pslibrary's PAW files with an added f projector. That projector was set by agreement with VASP, so a repeat in VASP isn't wholly independent.", "caveats": ["The learned potential treated Ho as Y. DFT has Ho with its 4f shell in the core, so the edges leave out any 4f levels.", "By our own rule, a cell is partly crystallised if its cations' strongest Bragg peak is over half a perfect crystal's. Glassy ones have 0.15 to 0.4 of it, and some lie between.", "The hybrid's gaps of these glasses can miss those of real films by about 2 eV either way. Silica's is 9.9 eV against a measured 8.9 (Afanas'ev and Stesmans, 2000), and MgO's barriers on GaN are 2.3 eV for holes and 0.1 for electrons, against a measured 1.2 and 2.8 (Supardan and colleagues, 2019)."], "quench_ps": 14.4, "partly_crystallised": true, "density_g_cm3": 6.879, "optical_permittivity_zz": 3.923, "gap_ev": {"r2scan": 4.087, "hse06": 5.085, "dielectric_dependent_pbe0": 5.862, "dielectric_dependent_pbe0_with_vibrations": 5.627}, "cations": {"Ho": {"anions_around": 6.2, "median_bond_angstrom": 2.263}, "Y": {"anions_around": 6.55, "median_bond_angstrom": 2.287}}, "largest_force_left_ev_angstrom": 0.139, "structure_from_learned_potential": {"lattice_angstrom": [[11.574, 0.0, 0.0], [0.0, 11.574, 0.0], [0.0, 0.0, 11.574]], "sites_fractional": [["O", 0.7434, 0.3174, 0.0771], ["Ho", 0.2575, 0.7176, 0.3698], ["Ho", 0.8335, 0.0467, 0.7461], ["O", 0.4346, 0.4607, 0.2789], ["Ho", 0.0304, 0.6795, 0.0933], ["O", 0.2012, 0.6169, 0.0347], ["Y", 0.5765, 0.3208, 0.1735], ["Ho", 0.8135, 0.3035, 0.4166], ["O", 0.6938, 0.9626, 0.868], ["Y", 0.4765, 0.4851, 0.861], ["Y", 0.0585, 0.9753, 0.5691], ["O", 0.2135, 0.8544, 0.9358], ["O", 0.3898, 0.7089, 0.2196], ["O", 0.5041, 0.4511, 0.0524], ["O", 0.2197, 0.0689, 0.6277], ["Ho", 0.5719, 0.9968, 0.0276], ["O", 0.7513, 0.0495, 0.0931], ["O", 0.9417, 0.943, 0.4124], ["Ho", 0.9996, 0.7492, 0.7609], ["O", 0.4131, 0.7765, 0.4603], ["O", 0.4683, 0.296, 0.7996], ["Ho", 0.3144, 0.4791, 0.1199], ["O", 0.2277, 0.1387, 0.8747], ["O", 0.5013, 0.1658, 0.092], ["O", 0.4448, 0.0345, 0.8855], ["O", 0.677, 0.1106, 0.6491], ["O", 0.3992, 0.8759, 0.6929], ["O", 0.1268, 0.5955, 0.7845], ["O", 0.4664, 0.0067, 0.384], ["Y", 0.9722, 0.3046, 0.6832], ["Y", 0.2719, 0.6821, 0.8691], ["Y", 0.5645, 0.6473, 0.0976], ["O", 0.6301, 0.8496, 0.619], ["O", 0.4417, 0.6641, 0.9522], ["O", 0.9708, 0.5086, 0.0237], ["O", 0.9086, 0.8896, 0.6614], ["Y", 0.0275, 0.5071, 0.3842], ["O", 0.1504, 0.3481, 0.7211], ["Ho", 0.8504, 0.1887, 0.001], ["Y", 0.7933, 0.7168, 0.2647], ["O", 0.7472, 0.5945, 0.0791], ["O", 0.6639, 0.4749, 0.7984], ["O", 0.9389, 0.0207, 0.9206], ["Y", 0.7748, 0.5369, 0.602], ["Ho", 0.103, 0.2578, 0.2128], ["O", 0.913, 0.8451, 0.1707], ["Y", 0.653, 0.2897, 0.7311], ["Y", 0.3449, 0.9615, 0.5228], ["Ho", 0.8179, 0.8817, 0.0018], ["O", 0.6007, 0.5883, 0.5549], ["Y", 0.791, 0.8313, 0.5244], ["Y", 0.1021, 0.0714, 0.0027], ["O", 0.1681, 0.593, 0.4814], ["Ho", 0.5756, 0.5122, 0.3899], ["O", 0.1927, 0.8956, 0.4264], ["O", 0.8122, 0.2238, 0.8166], ["Y", 0.3739, 0.2264, 0.959], ["Y", 0.2973, 0.8294, 0.1043], ["O", 0.9579, 0.1288, 0.6251], ["O", 0.8287, 0.6593, 0.4563], ["O", 0.6519, 0.8215, 0.0957], ["O", 0.8407, 0.6533, 0.7247], ["Y", 0.8219, 0.557, 0.8915], ["Ho", 0.3708, 0.1025, 0.2322], ["O", 0.7122, 0.8743, 0.3504], ["O", 0.945, 0.6001, 0.2467], ["Ho", 0.3201, 0.3392, 0.3728], ["O", 0.4462, 0.1102, 0.6084], ["Ho", 0.8474, 0.4501, 0.1571], ["Ho", 0.268, 0.9662, 0.7936], ["Y", 0.0788, 0.9388, 0.2752], ["Ho", 0.2252, 0.5092, 0.64], ["Ho", 0.5557, 0.9881, 0.7325], ["Ho", 0.4921, 0.7207, 0.6227], ["O", 0.2229, 0.1771, 0.3399], ["O", 0.9313, 0.4319, 0.8086], ["O", 0.445, 0.936, 0.1577], ["O", 0.9903, 0.0928, 0.1891], ["Ho", 0.098, 0.4297, 0.9061], ["O", 0.7355, 0.1449, 0.3702], ["O", 0.039, 0.2552, 0.0189], ["Y", 0.3085, 0.2291, 0.68], ["O", 0.178, 0.4373, 0.2762], ["O", 0.4823, 0.2398, 0.3353], ["O", 0.2148, 0.0044, 0.1448], ["O", 0.9515, 0.35, 0.2914], ["Ho", 0.5743, 0.1416, 0.4699], ["O", 0.6845, 0.3487, 0.5523], ["O", 0.9289, 0.4168, 0.5321], ["O", 0.375, 0.5938, 0.7234], ["O", 0.9292, 0.7378, 0.9368], ["Y", 0.8201, 0.0148, 0.2695], ["O", 0.3283, 0.3691, 0.5556], ["O", 0.6139, 0.6595, 0.2866], ["Y", 0.5258, 0.8374, 0.3047], ["O", 0.1524, 0.7734, 0.219], ["O", 0.2902, 0.276, 0.1309], ["O", 0.7077, 0.413, 0.3009], ["O", 0.143, 0.8539, 0.698], ["O", 0.2976, 0.4193, 0.9298]]}, "structure_after_r2scan": {"lattice_angstrom": [[11.137, 0.031, 0.097], [0.031, 11.511, 0.931], [0.097, 0.931, 11.443]], "sites_fractional": [["O", 0.7511, 0.2673, 0.1288], ["Ho", 0.2884, 0.6813, 0.3416], ["Ho", 0.8142, 0.0718, 0.7378], ["O", 0.4339, 0.4492, 0.3], ["Ho", 0.0224, 0.6729, 0.0783], ["O", 0.1995, 0.6362, 0.0193], ["Y", 0.5692, 0.2861, 0.2267], ["Ho", 0.812, 0.3064, 0.4441], ["O", 0.6879, 0.9705, 0.8712], ["Y", 0.523, 0.4843, 0.8978], ["Y", 0.053, 0.0697, 0.5388], ["O", 0.1796, 0.8487, 0.8905], ["O", 0.377, 0.6707, 0.1778], ["O", 0.4776, 0.3867, 0.0777], ["O", 0.1477, 0.1587, 0.6759], ["Ho", 0.5695, 0.9772, 0.0565], ["O", 0.7512, 0.0402, 0.0856], ["O", 0.9492, 0.9823, 0.398], ["Ho", 0.027, 0.7976, 0.7494], ["O", 0.4115, 0.7009, 0.5013], ["O", 0.4799, 0.3054, 0.8303], ["Ho", 0.3176, 0.5015, 0.1212], ["O", 0.2709, 0.1383, 0.8891], ["O", 0.4871, 0.1304, 0.1305], ["O", 0.4293, 0.9316, 0.931], ["O", 0.6352, 0.1359, 0.6599], ["O", 0.4065, 0.8192, 0.7216], ["O", 0.1564, 0.6418, 0.7352], ["O", 0.4482, 0.9659, 0.422], ["Y", 0.9967, 0.3081, 0.6985], ["Y", 0.3009, 0.6865, 0.8468], ["Y", 0.5714, 0.6507, 0.1092], ["O", 0.6291, 0.8844, 0.6098], ["O", 0.4506, 0.636, 0.965], ["O", 0.9572, 0.5103, 0.0078], ["O", 0.9164, 0.9442, 0.6544], ["Y", 0.0376, 0.5161, 0.3552], ["O", 0.1788, 0.3894, 0.7206], ["Ho", 0.8491, 0.1978, 0.9867], ["Y", 0.7983, 0.7298, 0.2767], ["O", 0.692, 0.539, 0.0145], ["O", 0.666, 0.5408, 0.7567], ["O", 0.9396, 0.0477, 0.9037], ["Y", 0.8331, 0.5612, 0.5895], ["Ho", 0.09, 0.2478, 0.2374], ["O", 0.9329, 0.8314, 0.1545], ["Y", 0.6352, 0.3109, 0.7117], ["Y", 0.3203, 0.8728, 0.5461], ["Ho", 0.8335, 0.8973, 0.9946], ["O", 0.6689, 0.671, 0.5077], ["Y", 0.8167, 0.8493, 0.5292], ["Y", 0.1107, 0.0963, 0.0099], ["O", 0.2127, 0.5271, 0.4476], ["Ho", 0.57, 0.5034, 0.4172], ["O", 0.2298, 0.8554, 0.3839], ["O", 0.7975, 0.2477, 0.8001], ["Y", 0.3719, 0.2495, 0.0018], ["Y", 0.3025, 0.827, 0.0619], ["O", 0.907, 0.1884, 0.5855], ["O", 0.9123, 0.7026, 0.4342], ["O", 0.6776, 0.8056, 0.093], ["O", 0.8669, 0.7104, 0.6856], ["Y", 0.8264, 0.5893, 0.8641], ["Ho", 0.345, 0.0462, 0.2563], ["O", 0.7241, 0.8955, 0.3432], ["O", 0.8992, 0.5867, 0.2204], ["Ho", 0.3063, 0.3385, 0.4025], ["O", 0.3982, 0.07, 0.6527], ["Ho", 0.8205, 0.4388, 0.1509], ["Ho", 0.2512, 0.9981, 0.777], ["Y", 0.0624, 0.8755, 0.2859], ["Ho", 0.2733, 0.5356, 0.6244], ["Ho", 0.5375, 0.9583, 0.7589], ["Ho", 0.5537, 0.692, 0.6537], ["O", 0.1727, 0.1709, 0.3951], ["O", 0.9307, 0.474, 0.7622], ["O", 0.446, 0.8925, 0.1996], ["O", 0.9771, 0.1236, 0.1527], ["Ho", 0.098, 0.4518, 0.888], ["O", 0.6972, 0.164, 0.3814], ["O", 0.0301, 0.274, 0.9289], ["Y", 0.317, 0.254, 0.7144], ["O", 0.1819, 0.4154, 0.2515], ["O", 0.4338, 0.2024, 0.361], ["O", 0.1932, 0.949, 0.1421], ["O", 0.9376, 0.3456, 0.2973], ["Ho", 0.5428, 0.0991, 0.4954], ["O", 0.697, 0.4116, 0.5474], ["O", 0.9493, 0.4289, 0.5202], ["O", 0.414, 0.5713, 0.7425], ["O", 0.9211, 0.751, 0.9169], ["Y", 0.8086, 0.0703, 0.2611], ["O", 0.3991, 0.3783, 0.5648], ["O", 0.6083, 0.6593, 0.293], ["Y", 0.5491, 0.8189, 0.3665], ["O", 0.1216, 0.6918, 0.2519], ["O", 0.2339, 0.1828, 0.1332], ["O", 0.6866, 0.4169, 0.3034], ["O", 0.16, 0.9195, 0.6367], ["O", 0.2783, 0.4245, 0.9565]]}, "run_times": ["r²SCAN and HSE06 on the channel's crystal in our DFT code (8 atoms): 8 s on 16 vCPUs (Intel Xeon).", "melt, quench and vibrations of the glass with PET-MAD, 6 runs (100 atoms): 1,617 to 1,989 s each on 4 vCPUs (Intel Xeon).", "r²SCAN relaxation of the glass in our DFT code, 6 runs (100 atoms): 175 to 1,210 s each on 16 vCPUs (Intel Xeon).", "levels of the glass in our DFT code, once with HSE06 and twice with dielectric-dependent PBE0, 6 runs (100 atoms): 200 to 549 s each on 16 vCPUs (AMD EPYC, Intel Xeon).", "melt and quench of the insulator on the channel with PET-MAD, 10 runs (270 atoms): 1,146 to 2,612 s each on 16 vCPUs (AMD EPYC).", "r²SCAN relaxation of the stack in our DFT code, 10 runs (366 atoms): 250 to 717 s each on 16 vCPUs (Intel Xeon)."]}